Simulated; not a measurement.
{"subject": "GaAlAs₂ with Be on 3.12% of the Al sites (3.4×10²⁰ cm⁻³)", "series": ["Dopants on 3.12% of the Al sites of GaAlAs₂ (3.4×10²⁰ cm⁻³)", "Be on Al in GaAlAs₂"], "host": {"name": "GaAlAs₂", "space_group": "P-4m2", "conventional_vectors_ang": {"a": [0.0, -4.014, 0.0], "b": [4.014, 0.0, 0.0], "c": [0.0, 0.0, 5.669]}, "about": "Its lattice was relaxed beforehand in our DFT code, with r²SCAN. It's an ordered model of an alloy whose real crystals are usually disordered.", "conduction_edge_at": "R", "valence_edge_at": "Γ"}, "cell": {"about": "One neutral dopant in a periodic cell with the undoped lattice, so the dopants form an ordered array, all of them substitutional, with no pairs, clusters or compensating defects. It doesn't show whether so much can be dissolved, or how much of it would be active in a real sample. In particular, one neutral dopant can't form a negative DX centre by taking another's electron.", "formula": "Ga32Al31As64Be", "nearest_dopants_apart_ang": 16.0, "vectors_ang": [[8.028, 8.028, 11.338], [8.028, -8.028, -11.338], [-8.028, 8.028, -11.338]]}, "structure": {"method": "r²SCAN in VASP 6.6.1 (our patched build), on a k-mesh of 3×3×3, through Γ, with our own optimiser. PBEsol first relaxed 6 starts with no symmetry in a cell of 64 atoms: the dopant on its site, with its neighbours moved out or in, with a bond broken in either of two ways, and shaken. r²SCAN then relaxed the lowest few there, each with the symmetry that it nearly had, and the best once more with no symmetry and a bond stretched. The lowest, and up to three others that might be lower at this concentration, were then relaxed in this cell. A form with less symmetry is taken only if it's lower by about 0.03 eV. In r²SCAN, a dopant whose valence differs from the replaced atom's began with a moment, and unless one is given lost it, or was lower without it. A hybrid's own relaxation, which wasn't run, might trap a carrier that this leaves free.", "site": "Al site, beside 4 As", "point_group": "-42m", "keeps_the_site's_symmetry": true, "dopant's_move_ang": 0.0, "bonds_ang": ["As 2.300", "As 2.300", "As 2.300", "As 2.300"], "the_replaced_atom's_bonds_ang": ["As 2.454", "As 2.454", "As 2.454", "As 2.454"], "atoms_near_the_dopant_ang": ["Be 0.000 0.000 0.000", "As -1.884 0.000 -1.318", "As 0.000 -1.884 1.318", "As 0.000 1.884 1.319", "As 1.884 0.000 -1.318", "Ga -1.998 -1.957 -2.794", "Ga -1.957 -1.998 2.794", "Ga -1.998 1.957 -2.794", "Ga 1.957 -1.998 2.794", "Ga 1.998 -1.957 -2.794", "Ga -1.957 1.998 2.794", "Ga 1.998 1.957 -2.794", "Ga 1.957 1.998 2.794", "Al 0.000 3.964 0.021", "Al 3.964 0.000 -0.021", "Al 0.000 -3.964 0.021", "Al -3.964 0.000 -0.021"]}, "lattice_strain": {"method": "r²SCAN in VASP 6.6.1 (our patched build): the doped cell's stress, less the undoped cell's and corrected for the plane waves' cutoff and the forces left on its atoms, over the host's stiffness. This is the strain that would free the cell, to first order, averaged over the dopant's orientations. It includes the free carriers' own effect. The bands below are at the undoped lattice, and the gap's further change is the undoped host's under this strain, in r²SCAN.", "known_error": "Against measured lattices, for 17 dopants in Si, Ge, diamond, GaAs, GaSb and two oxides, the median error in the strain over the dopants' density was 0.25 Å³, or 9%, with every sign right, which passed our check. In those oxides, Nb's in SrTiO₃ was 1% too large, and Sn's in In₂O₃ 37% too small. It has no layered host.", "mean_linear_strain_percent": -0.136, "by_axis_percent": {"across c": -0.143, "along c": -0.121}, "linear_strain_over_the_dopants'_density_ang3": -3.96, "gap's_further_change_eV": 0.013}, "bands": {"method": "Each method is a self-consistent run in VASP 6.6.1 (our patched build) on the structure above, with a Gaussian smearing of 0.08 eV and no spin–orbit coupling. Our own script unfolds its orbitals by projecting them on the host's Bloch states. A doped cell's band edge is where most of the weight of the host's edge state has gone, so the dopant's own states may lie in the gap beyond it. Where the dopant splits degenerate states, an edge or valley is the mean of those that fold onto one k-point of the cell. Changes are from the same cell with no dopant, and an edge's own shift is against the mean potential at the cores of the host's atoms beyond the dopant's neighbours. A share on an atom is that of the weight within all the atoms' spheres. Carriers count as free where over half of their orbital (or 35%, if that gives a whole number of them) lies on the host's few states nearest the edge, or nearly all on its nearest dozen, and the edge itself holds some. Two filled orbitals that share one such state evenly count as one. The plane waves reach 430 eV, with the PAW files Al_GW, As_GW, Be_GW and Ga_d_GW. The undoped host's Fermi surface for that many carriers comes from fine k-meshes of its primitive cell, in the same method, at 0 K, and gives the rigid bands' values. The unfolded band's shift and slope at 4 pairs of k-points then give the values with the dopant, and those with the same carriers in a uniform background in its place. Those points lie away from the array's Bragg planes, on HSE06's surface for the nearest of 0.5, 1, 2 or 3 carriers in the cell. An ordered array also slows an orbital just by mixing in the host's states that it folds nearby, as a random alloy wouldn't. So the slope is divided by that which the same mixture of up to 14 of the nearest would have in the rigid bands. The Fermi level and the edges keep the array's repulsion between those states, except among nearly level ones, whose mean is taken. The optical mass is ne²/ε₀ωp², with ωp unscreened, so a measured plasma edge lies lower by about √ε∞. It has no enhancement by phonons. None of these functionals has the carriers' dynamical screening, which narrows a real doped crystal's gap, and only the hybrid has part of their exchange. The absorption edge is the lowest vertical transition that the carriers don't block, whether or not it's allowed, with no excitons or band tails. The band that holds no carriers is taken to shift as its edge does. The array folds host states near the valence edge onto each other, and the dopant's self-consistent potential mixes them. The scattering potential is the root-mean-square matrix element between those that first become nearly level, about 0.17 eV from the edge and 0.48 Å⁻¹ apart, times the cell's volume. Where a second band is nearly level at the same wavevector, the mean includes the element with it too, which may be zero by symmetry. In the Born approximation the rate of scattering between them goes as its square. It isn't a mobility, and says nothing of scattering between other states. It's left out where the dopant mixes them strongly with further levels.", "known_error": "The masses missed our check against measured plasma energies: for 10 pairs of host and dopant, HSE06's median error was 32%, and the meta-GGAs' 19 to 34%. In HSE06, Mo in In₂O₃ got no mass, and counts as a miss. P in Ge was within 1%, Sn in In₂O₃ about 10% too light, C in GaAs 45% too heavy, and Nb in SrTiO₃ 65% too light. Two labs' masses for Al in ZnO themselves differ by a factor of 1.8. The rise of the absorption edge, or of the Fermi level over the valence edge, missed our check: for 10 donors in oxides and GaN, HSE06's was always above the measured one, by a median of 0.24 eV, or 82%, and the meta-GGAs' by 0.23 to 0.29 eV. It had the right order in 39 of the 41 pairs of one lab's samples that differ by over 0.05 eV. The gap's narrowing by carriers missed our check: for Si in β-Ga₂O₃ and Zn in GaAs, HSE06 gave only about 12% of that inferred from measurements, and the meta-GGAs about 5%. In our tests on F in ZnO and Al in Si, a cutoff of 620 eV with finer grids moved the meta-GGAs' change of gap, Fermi level and mass by at most 1%. For Al in 54 atoms of Si, a finer k-mesh moved HSE06's by 3%, 1% and under 1%. The array's shape matters. For 147 dopants in two shapes of cell, scaled to one concentration, r²SCAN's change of gap differed by a median of 0.012 eV (28% of it), and for one in ten by over 0.04 eV, or more than its own size. Between two shapes of cell, for 120 donors and acceptors in r²SCAN, the dopant's effect on the Fermi level differed by a median of 0.006 eV (2% of its depth), and for one in ten by over 0.04 eV (9%). Its effect on the mass differed by under 4% of the mass for nine in ten.", "r²SCAN, a meta-GGA": {"k_mesh": "3×3×3, through Γ", "spin": "It was run without spin.", "outcome": "Each dopant gives 1 free hole to the host's valence band, or 3.4×10²⁰ cm⁻³.", "undoped_gap_eV": 1.448, "gap_change_eV": -0.023, "conduction_edge": {"shift_eV": 0.021, "weight_kept_percent": 100, "on_the_dopant_percent": 0.1}, "valence_edge": {"shift_eV": 0.044, "weight_kept_percent": 98, "on_the_dopant_percent": 0.5}, "next_valleys": [{"band": "conduction", "at": "Γ", "from_the_edge_when_undoped_eV": 0.074, "change_eV": 0.003}, {"band": "conduction", "at": "0.94 of the way from Γ to M", "from_the_edge_when_undoped_eV": 0.304, "change_eV": 0.006}], "free_holes": {"with_the_dopant": {"fermi_level_below_the_valence_edge_eV": 0.122, "fermi_level_below_the_conduction_edge_eV": 1.547, "optical_mass_in_electron_masses": 0.465, "unscreened_plasma_energy_eV": 1.01}, "undoped_in_a_uniform_background": {"gap_change_eV": 0.007, "fermi_level_below_the_valence_edge_eV": 0.121, "absorption_edge's_rise_eV": 0.165, "optical_mass_in_electron_masses": 0.461, "unscreened_plasma_energy_eV": 1.01}, "undoped_with_rigid_bands": {"fermi_level_below_the_valence_edge_eV": 0.122, "absorption_edge's_rise_eV": 0.161, "optical_mass_in_electron_masses": 0.46, "optical_mass_by_axis": {"across c": 0.461, "along c": 0.458}, "unscreened_plasma_energy_eV": 1.01, "states_at_the_fermi_level_per_eV_cm3": 4.7e+21}, "rigid_bands'_change_with_spin_orbit_coupling": {"fermi_level's_depth_eV": 0.074, "optical_mass_percent": 24}}, "band_at_the_fermi_surface": {"slope_over_the_undoped_band's": 0.99, "at_each_pair_of_k_points": [0.99, 0.99, 0.99, 0.99], "with_only_the_seven_nearest_put_down_to_the_array": 0.99, "with_the_array's_own_slowing": 0.98, "weight_kept_percent": 98, "on_the_dopant_percent": 0.5, "mostly_in_its_shell": "p", "on_the_replaced_atom_when_undoped_percent": 0.2}, "scattering_potential_for_holes_eV_ang3": 35.0, "notes": ["It's given no absorption edge with the dopant, since the conduction band wasn't followed at that transition's k-point."]}, "TASK, a meta-GGA made for band gaps": {"k_mesh": "3×3×3, through Γ", "spin": "It was run without spin.", "outcome": "Each dopant gives 1 free hole to the host's valence band, or 3.4×10²⁰ cm⁻³.", "undoped_gap_eV": 1.992, "gap_change_eV": -0.025, "conduction_edge": {"shift_eV": 0.03, "weight_kept_percent": 100, "on_the_dopant_percent": 0.1}, "valence_edge": {"shift_eV": 0.055, "weight_kept_percent": 98, "on_the_dopant_percent": 0.5}, "next_valleys": [{"band": "conduction", "at": "Γ", "from_the_edge_when_undoped_eV": 0.161, "change_eV": 0.002}, {"band": "conduction", "at": "0.94 of the way from Γ to M", "from_the_edge_when_undoped_eV": 0.354, "change_eV": 0.004}], "free_holes": {"with_the_dopant": {"fermi_level_below_the_valence_edge_eV": 0.126, "fermi_level_below_the_conduction_edge_eV": 2.093, "optical_mass_in_electron_masses": 0.462, "unscreened_plasma_energy_eV": 1.01}, "undoped_in_a_uniform_background": {"gap_change_eV": 0.007, "fermi_level_below_the_valence_edge_eV": 0.126, "optical_mass_in_electron_masses": 0.458, "unscreened_plasma_energy_eV": 1.02}, "undoped_with_rigid_bands": {"fermi_level_below_the_valence_edge_eV": 0.126, "optical_mass_in_electron_masses": 0.457, "optical_mass_by_axis": {"across c": 0.459, "along c": 0.453}, "unscreened_plasma_energy_eV": 1.02, "states_at_the_fermi_level_per_eV_cm3": 4.5e+21}}, "band_at_the_fermi_surface": {"slope_over_the_undoped_band's": 0.99, "at_each_pair_of_k_points": [0.99, 0.99, 0.99, 0.99], "with_only_the_seven_nearest_put_down_to_the_array": 0.99, "with_the_array's_own_slowing": 0.97, "weight_kept_percent": 97, "on_the_dopant_percent": 0.5, "mostly_in_its_shell": "p", "on_the_replaced_atom_when_undoped_percent": 0.2}, "scattering_potential_for_holes_eV_ang3": 37.0}, "LAK, a meta-GGA made for gaps and bonding": {"k_mesh": "3×3×3, through Γ", "spin": "It was run without spin.", "outcome": "Each dopant gives 1 free hole to the host's valence band, or 3.4×10²⁰ cm⁻³.", "undoped_gap_eV": 1.812, "gap_change_eV": -0.027, "conduction_edge": {"shift_eV": 0.022, "weight_kept_percent": 100, "on_the_dopant_percent": 0.1}, "valence_edge": {"shift_eV": 0.049, "weight_kept_percent": 98, "on_the_dopant_percent": 0.6}, "next_valleys": [{"band": "conduction", "at": "Γ", "from_the_edge_when_undoped_eV": 0.144, "change_eV": 0.002}, {"band": "conduction", "at": "0.94 of the way from Γ to M", "from_the_edge_when_undoped_eV": 0.248, "change_eV": 0.007}], "free_holes": {"with_the_dopant": {"fermi_level_below_the_valence_edge_eV": 0.12, "fermi_level_below_the_conduction_edge_eV": 1.905, "optical_mass_in_electron_masses": 0.481, "unscreened_plasma_energy_eV": 0.99}, "undoped_in_a_uniform_background": {"gap_change_eV": 0.004, "fermi_level_below_the_valence_edge_eV": 0.12, "absorption_edge's_rise_eV": 0.139, "optical_mass_in_electron_masses": 0.477, "unscreened_plasma_energy_eV": 0.995}, "undoped_with_rigid_bands": {"fermi_level_below_the_valence_edge_eV": 0.12, "absorption_edge's_rise_eV": 0.136, "optical_mass_in_electron_masses": 0.476, "optical_mass_by_axis": {"across c": 0.476, "along c": 0.475}, "unscreened_plasma_energy_eV": 0.996, "states_at_the_fermi_level_per_eV_cm3": 4.6e+21}}, "band_at_the_fermi_surface": {"slope_over_the_undoped_band's": 0.99, "at_each_pair_of_k_points": [0.99, 0.99, 0.99, 0.99], "with_only_the_seven_nearest_put_down_to_the_array": 0.99, "with_the_array's_own_slowing": 0.97, "weight_kept_percent": 97, "on_the_dopant_percent": 0.6, "mostly_in_its_shell": "p", "on_the_replaced_atom_when_undoped_percent": 0.3}, "scattering_potential_for_holes_eV_ang3": 35.0, "notes": ["It's given no absorption edge with the dopant, since the conduction band wasn't followed at that transition's k-point."]}, "no_result": {"HSE06": "It wasn't run in this cell."}, "agreement": "The methods agree on the number of free carriers. At the undoped lattice the gap narrows in r²SCAN, TASK and LAK. Against the rigid bands', the optical mass changes by no more than 8% in r²SCAN, TASK and LAK."}, "run_times": ["PBEsol relaxation of a doped cell in VASP, 6 runs (64 atoms): 176 to 467 s each on 8 vCPUs (AMD EPYC).", "r²SCAN relaxation of a doped cell in VASP, 3 runs (64 to 128 atoms): 1,457 to 12,695 s each on 32 vCPUs (AMD EPYC, Intel Xeon).", "r²SCAN bands of the doped cell in VASP (128 atoms): 4,746 s on 32 vCPUs (AMD EPYC).", "r²SCAN bands of the undoped cell in VASP (128 atoms): 3,689 s on 32 vCPUs (AMD EPYC).", "r²SCAN bands of the undoped cell with carriers in a uniform background in VASP (128 atoms): 3,928 s on 32 vCPUs (AMD EPYC).", "TASK bands of the doped cell in VASP (128 atoms): 3,285 s on 32 vCPUs (AMD EPYC).", "TASK bands of the undoped cell in VASP (128 atoms): 3,321 s on 32 vCPUs (AMD EPYC).", "TASK bands of the undoped cell with carriers in a uniform background in VASP (128 atoms): 4,847 s on 32 vCPUs (AMD EPYC).", "LAK bands of the doped cell in VASP (128 atoms): 3,464 s on 32 vCPUs (AMD EPYC).", "LAK bands of the undoped cell in VASP (128 atoms): 3,050 s on 32 vCPUs (Intel Xeon).", "LAK bands of the undoped cell with carriers in a uniform background in VASP (128 atoms): 3,366 s on 32 vCPUs (AMD EPYC).", "r²SCAN stress of the doped cell in VASP (128 atoms): 3,801 s on 32 vCPUs (Intel Xeon).", "r²SCAN stress of the undoped cell in VASP (128 atoms): 5,130 s on 32 vCPUs (AMD EPYC)."]}